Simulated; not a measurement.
{"formula": "C20H28N6O6", "space_group": "P-1", "property": "spin–orbit splittings at the band edges", "method": {"name": "r²SCAN with spin–orbit coupling", "program": "dft", "known_error": "In our tests on 11 semiconductors with no atom heavier than tellurium, r²SCAN's split-off energies were typically 5% under the measured ones (in Carrier and Wei, arXiv:cond-mat/0403409), while its gaps are usually too narrow, and its spin splittings have had only one test against measurement (Sakano et al., arXiv:1205.3005)."}, "notes": ["The bands, and so the gap, were made self-consistent with spin–orbit coupling, with no atom moved.", "The crystal has an inversion, which with time reversal keeps every level twofold, so no band's spins are split.", "Coordinates of k are in the reciprocal axes of the conventional cell.", "The remaining notes are on the crystal's structure and ground state.", "In a crystal of molecules, the gap in r²SCAN+rVV10 was typically 35 to 45% narrower than by G₀W₀ in our tests."], "structure": {"cell": {"a": 4.909, "b": 5.15, "c": 20.157, "alpha": 88.41, "beta": 82.47, "gamma": 90.43}, "sites": [["C", "2i", 0.0036, 0.4692, 0.3337], ["C", "2i", 0.0791, 0.0094, 0.03], ["C", "2i", 0.0811, 0.7063, 0.4357], ["C", "2i", 0.1543, 0.4961, 0.387], ["C", "2i", 0.1661, 0.7458, 0.0554], ["C", "2i", 0.2631, 0.12, 0.2995], ["C", "2i", 0.3206, 0.7577, 0.1161], ["C", "2i", 0.3957, 0.5134, 0.8108], ["C", "2i", 0.4157, 0.1518, 0.3523], ["C", "2i", 0.4346, 0.4932, 0.1324], ["H", "2i", -0.0148, 0.6187, 0.0675], ["H", "2i", 0.0459, 0.8926, 0.9292], ["H", "2i", 0.1615, 0.4004, 0.6746], ["H", "2i", 0.1273, 0.7212, 0.7722], ["H", "2i", 0.1834, 0.8256, 0.1593], ["H", "2i", 0.2624, 0.1325, 0.0161], ["H", "2i", 0.2234, 0.902, 0.5106], ["H", "2i", 0.3112, -0.0337, 0.2642], ["H", "2i", 0.2667, 0.3516, 0.1454], ["H", "2i", 0.296, 0.651, 0.0148], ["H", "2i", 0.448, 0.6725, 0.4709], ["H", "2i", 0.4412, 0.5844, 0.9115], ["H", "2i", 0.417, 0.978, 0.6403], ["H", "2i", 0.4898, 0.8996, 0.1068], ["O", "2i", 0.1379, 0.1747, 0.5656], ["O", "2i", 0.2336, 0.7187, 0.8125], ["O", "2i", 0.4084, 0.3531, 0.7671], ["N", "2i", 0.0589, 0.2809, 0.2902], ["N", "2i", 0.2591, 0.7522, 0.4783], ["N", "2i", 0.3626, 0.3395, 0.396]], "relaxed_in": "r²SCAN+rVV10", "starting_structure": "a measured one from the Crystallography Open Database"}, "values": {"r²SCAN_gap_without_the_coupling_eV": 2.88, "r²SCAN_gap_with_the_coupling_eV": 2.88, "valence_top_at": "zone-boundary point k = (0.5, 0, 0.5)", "conduction_bottom_at": "zone-boundary point k = (0, 0.5, 0.5)", "valence_spin_splitting_meV": 0, "valence_spin_splitting_coefficient_α_eV_Å": 0, "conduction_spin_splitting_meV": 0, "conduction_spin_splitting_coefficient_α_eV_Å": 0}, "ground_state": {"method": "r²SCAN+rVV10", "program": "dft", "energy_above_hull_meV_per_atom": 157, "magnetic_order": "none"}, "notes_on_the_results": {"notes": ["Without the coupling, neither edge is a threefold level that lies clear of the other bands, so no split-off energy is given.", "The remaining notes are on the crystal's structure and ground state.", "Its volume ends 9% smaller than in the measured structure from which it began. The calculation leaves out thermal and zero-point expansion."]}, "run_times": {"this_property": ["r²SCAN single point, 2 runs (60 atoms): 6 s (24 k-points) and 11 s (80 k-points) on 16 vCPUs (AMD EPYC).", "r²SCAN single point with band energies, 3 runs (60 atoms, 24 k-points): from 11 s (bands at 44 k-points) to 27 s (bands at 93 k-points) on 16 vCPUs, summing to 59 s.", "r²SCAN+SOC single point with band energies (60 atoms, 24 k-points, with a search for the band edges over many further k-points): 22 s on 16 vCPUs (AMD EPYC).", "Together these used 26 vCPU-minutes."]}}